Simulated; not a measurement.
{"material": "amorphous Ge₃₉Si₁₀S₅₁", "family": "infrared chalcogenide glasses", "design": {"base": "S", "second": "Si", "second_percent": 10, "third": "Ge", "third_percent": 39, "fourth": null, "fourth_percent": 0}, "nominal_atomic_percent": {"Ge": 39.0, "S": 51.0, "Si": 10.0}, "method": "One cell of this glass, which learned potentials quenched from the melt and DFT then relaxed. One cell's values scatter about the glass's. The melts were cooled under a load, which was chosen to bring six trial glasses near their measured densities. So fast a quench leaves more disorder than a real glass has, and the composition may really crystallise or unmix. VASP then calculated the cells in r²SCAN+rVV10 at one k-point, without spin. A cell counts as relaxed if no force is over 0.15 eV/Å. A learned potential proposes how the ions follow a strain or a field, and directions in which it slides are pinned. That can leave one cell's modulus a fifth too high. The moduli are Voigt's averages, an upper bound. Neighbours are counted within 0.4 Å of the sum of their covalent radii but not across four-membered rings, and their means are over the atoms. The mean bond length averages each kind of bond's median. The formation energy is from the elements' crystals and molecules, whose runs had their own cutoff and k-meshes, with no correction. The electrons' responses are plain r²SCAN's. The spectrum is of independent electrons on a finer mesh, with the empty bands raised by HSE06's shift. Tauc's line is fitted where α is 100,000 to 400,000 per cm. The index is at 1550 nm, from that spectrum alone. The index leaves out the defects' absorption, below the Tauc gap or under 0.25 eV in r²SCAN. A nearly gapless cell's index can be a fifth from the others'.", "check_against_measurements": {"summary": "Against measurements on chalcogenide films and glasses, this method's mean error, and its root-mean-square error in a change, were: density 3% low and 4% (32 cases, and 1 with no value); Young's modulus 14% low and 20% (32 cases); index 7% high and 11% (18 cases); dielectric constant κ 4% high and 24% (8 cases, and 2 with no value); Tauc gap 22% low and 29% (27 cases). Over amorphous materials of all sorts, they were 1% high and 2% for 50 bond lengths, and 1% high and 13% for 53 coordination numbers. Between like materials the Tauc gap did no better than predicting no change. There were too few cases to judge dielectric constant κ. No formation energy or thermal conductivity was compared.", "properties": {"density": {"bar": "met", "least_change_taken_as_resolved": "10%"}, "Young's modulus": {"bar": "missed, with an error in a change of 20%, against a bar of 13% and 44% for predicting no change", "least_change_taken_as_resolved": "22%"}, "refractive index": {"bar": "missed, with an error in a change of 11%, against a bar of 3.5% and 22% for predicting no change", "least_change_taken_as_resolved": "13%"}, "mean bond length": {"bar": "missed, with an error in a change of 2.7% among films, against a bar of 2% and 22% for predicting no change", "least_change_taken_as_resolved": "4%"}, "mean coordination number": {"bar": "missed, with an error in a change of 13% (15% among films), against a bar of 10% and 69% for predicting no change", "least_change_taken_as_resolved": "17%"}}, "failed": {"Tauc gap, between like materials": "an error in a change of 29%, against a bar of 9% and 24% for predicting no change"}}, "atoms_in_the_cell": {"Ge": 39, "S": 51, "Si": 10}, "density_g_per_cm3": 3.323, "youngs_modulus_gpa": 30.276, "mean_coordination": 2.86, "mean_bond_length_angstrom": 2.335, "formation_energy_ev_per_atom": -0.267, "static_dielectric_constant": 15.942, "refractive_index": 2.915, "tauc_gap_ev": 1.14, "bulk_modulus_gpa": 21.062, "shear_modulus_gpa": 12.01, "electronic_dielectric_constant": 7.971, "hse06_gap_between_levels_at_gamma_ev": 1.183, "failures": [], "structure_from_the_learned_potential": {"cubic_cell_side_angstrom": 13.308, "positions_angstrom": {"Ge": [[11.323, 2.275, 1.133], [3.83, 4.759, 4.129], [8.326, 3.816, 7.664], [9.826, 12.65, 11.398], [1.498, 3.552, 1.182], [7.816, 4.699, 1.028], [2.33, 5.855, 1.901], [4.38, 1.668, 10.431], [10.84, 4.127, 7.929], [10.094, 4.529, 4.49], [11.281, 2.446, 9.774], [5.71, 12.623, 4.144], [7.946, 0.395, 1.422], [1.012, 3.609, 12.027], [11.18, 0.015, 2.376], [0.154, 2.08, 8.597], [9.069, 6.562, 9.55], [7.537, 11.124, 10.252], [12.635, 7.093, 2.646], [5.584, 1.532, 5.769], [0.102, 9.864, 12.753], [6.121, 2.955, 0.081], [3.492, 11.444, 11.161], [9.492, 8.55, 3.788], [1.86, 1.9, 10.361], [8.561, 8.312, 0.251], [10.799, 5.32, 12.213], [9.428, 3.407, 2.348], [1.177, 5.527, 10.247], [1.836, 1.053, 1.227], [11.916, 3.376, 5.766], [11.915, 3.078, 12.116], [9.81, 13.133, 4.553], [6.532, 6.525, 6.323], [9.693, 8.273, 11.25], [4.394, 1.188, 0.828], [7.532, 2.257, 9.639], [13.159, 0.382, 6.653], [10.318, 10.019, 7.456]], "S": [[1.676, 6.546, 6.656], [3.733, 11.544, 3.836], [5.407, 3.481, 11.311], [2.321, 10.151, 6.81], [12.746, 3.64, 2.176], [4.644, 2.523, 3.611], [8.264, 1.638, 3.288], [4.688, 0.064, 12.052], [8.379, 8.642, 6.364], [12.286, 12.037, 8.2], [4.771, 4.645, 6.371], [7.171, 5.688, 8.537], [2.454, 10.9, 13.275], [6.743, 10.472, 12.494], [7.933, 1.56, 12.867], [10.933, 1.243, 6.154], [8.75, 11.785, 7.224], [10.703, 6.394, 8.076], [4.582, 8.69, 1.483], [4.198, 8.318, 4.844], [1.817, 3.871, 4.8], [5.861, 12.829, 1.738], [5.795, 0.891, 8.859], [11.203, 8.832, 1.739], [9.745, 6.165, 0.775], [7.949, 4.475, 5.45], [4.385, 7.52, 8.135], [7.281, 10.915, 3.992], [0.432, 9.826, 10.4], [5.528, 11.016, 6.896], [9.903, 10.259, 10.186], [3.203, 4.55, 9.386], [10.951, 6.703, 4.494], [6.719, 9.026, 9.536], [3.88, 8.332, 11.33], [8.998, 4.802, 10.954], [4.032, 5.389, 0.357], [3.378, 1.098, 6.362], [6.745, 7.023, 12.461], [9.649, 0.831, 9.499], [1.33, 7.705, 0.063], [0.53, 8.847, 3.726], [6.746, 6.177, 2.475], [1.8, 12.862, 10.188], [9.494, 12.146, 1.265], [10.839, 10.418, 4.662], [1.522, 0.675, 3.479], [11.717, 7.256, 11.452], [0.098, 4.355, 8.47], [12.159, 12.749, 11.744], [12.908, 11.858, 2.112]], "Si": [[3.386, 5.672, 7.664], [3.02, 8.17, 6.621], [12.276, 10.094, 3.11], [3.086, 8.838, 13.252], [13.176, 11.837, 10.102], [5.951, 8.828, 11.458], [2.731, 1.989, 4.554], [4.026, 10.349, 5.506], [5.443, 6.823, 0.932], [7.464, 10.544, 6.079]]}}, "structure_relaxed_by_dft": {"cubic_cell_side_angstrom": 13.338, "positions_angstrom": {"Ge": [[11.357, 2.241, 1.125], [3.856, 4.868, 4.311], [8.18, 3.708, 7.638], [9.997, 12.64, 11.439], [1.443, 3.678, 1.154], [7.823, 4.621, 1.245], [2.299, 5.949, 1.887], [4.414, 1.748, 10.455], [10.628, 4.076, 7.894], [10.076, 4.543, 4.581], [11.341, 2.448, 9.713], [5.712, 12.723, 4.135], [8.012, 0.349, 1.437], [0.942, 3.695, 12.058], [11.205, 13.313, 2.417], [0.242, 2.09, 8.609], [9.043, 6.553, 9.557], [7.627, 11.149, 10.326], [12.533, 7.06, 2.578], [5.556, 1.566, 5.83], [0.118, 9.918, 12.721], [6.321, 2.948, 13.322], [3.611, 11.537, 11.235], [9.449, 8.554, 3.723], [1.864, 1.907, 10.463], [8.477, 8.334, 0.233], [10.76, 5.283, 12.258], [9.512, 3.337, 2.449], [1.006, 5.551, 10.244], [1.942, 1.197, 1.155], [11.952, 3.443, 5.833], [11.905, 3.063, 12.103], [9.863, 13.174, 4.623], [6.414, 6.465, 6.411], [9.662, 8.258, 11.293], [4.502, 1.317, 0.833], [7.581, 2.132, 9.67], [13.244, 0.385, 6.65], [10.225, 9.931, 7.391]], "S": [[1.714, 6.593, 6.796], [3.755, 11.582, 3.776], [5.561, 3.554, 11.301], [2.3, 10.185, 6.766], [12.771, 3.556, 2.265], [4.699, 2.632, 3.698], [8.282, 1.578, 3.344], [4.782, 0.178, 12.107], [8.317, 8.681, 6.313], [12.452, 12.005, 8.15], [4.724, 4.591, 6.624], [7.15, 5.629, 8.583], [2.47, 10.948, 13.311], [6.755, 10.465, 12.55], [8.108, 1.524, 12.897], [10.975, 1.274, 6.189], [8.748, 11.793, 7.232], [10.732, 6.342, 8.138], [4.584, 8.678, 1.447], [4.157, 8.368, 4.788], [1.804, 3.906, 4.765], [5.874, 12.919, 1.71], [5.756, 0.852, 8.878], [11.163, 8.859, 1.673], [9.601, 6.089, 0.768], [7.893, 4.424, 5.41], [4.497, 7.634, 8.071], [7.299, 11.017, 3.984], [0.499, 9.825, 10.377], [5.494, 11.052, 6.873], [9.977, 10.252, 10.245], [3.266, 4.895, 9.716], [10.9, 6.722, 4.49], [6.766, 9.078, 9.567], [3.879, 8.431, 11.316], [8.982, 4.786, 10.989], [3.988, 5.35, 0.362], [3.34, 1.114, 6.341], [6.704, 7.004, 12.46], [9.772, 0.742, 9.531], [1.343, 7.729, 0.023], [0.469, 8.78, 3.651], [6.675, 6.161, 2.481], [1.926, 12.882, 10.13], [9.508, 12.086, 1.319], [10.826, 10.364, 4.626], [1.641, 0.707, 3.381], [11.689, 7.229, 11.58], [0.223, 4.324, 8.376], [12.353, 12.753, 11.733], [12.945, 11.846, 2.149]], "Si": [[3.418, 5.783, 7.866], [3.045, 8.214, 6.597], [12.263, 10.061, 3.073], [3.089, 8.881, 13.252], [13.331, 11.848, 10.056], [5.959, 8.85, 11.474], [2.756, 2.05, 4.522], [3.996, 10.398, 5.453], [5.393, 6.793, 0.889], [7.433, 10.609, 6.06]]}}, "run_times": ["melt and quench on a learned NEP in LAMMPS, and an anneal on PET-MAD-S 1.6, 6 runs (100 atoms): 1,423 to 1,471 s each on 4 vCPUs (AMD EPYC).", "r²SCAN+rVV10 relaxation in VASP, 6 runs (100 atoms): 451 to 1,882 s each on 16 vCPUs (AMD EPYC).", "r²SCAN response to a field in VASP, 4 runs (100 atoms): 1,420 to 2,083 s each on 16 vCPUs (AMD EPYC, Intel Xeon).", "r²SCAN+rVV10 force constants in VASP, 4 runs (100 atoms): 397 to 1,100 s each on 16 vCPUs (AMD EPYC, Intel Xeon).", "r²SCAN+rVV10 elastic constants in VASP, 6 runs (100 atoms): 708 to 1,444 s each on 16 vCPUs (AMD EPYC, Intel Xeon).", "HSE06 levels in VASP, 4 runs (100 atoms): 108 to 185 s each on 16 vCPUs (AMD EPYC, Intel Xeon).", "r²SCAN optical spectrum in VASP, 4 runs (100 atoms): 402 to 553 s each on 16 vCPUs (AMD EPYC, Intel Xeon)."]}